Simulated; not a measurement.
{"molecule": "Ti(vinyl)4", "what": "The cross section and rate for the ionisation of tetravinyltitanium by electrons, with its polarisability, in the gas", "formula": "C8H12Ti", "ligands": {"vinyl": "vinyl"}, "about": "Each species is calculated as one molecule in vacuum, in its lowest form found. Molecules are chosen to fill series, and some have never been made.", "series": ["The ions of M(vinyl)4, in the gas", "The ions of TiX4, in the gas", "The ions of TiH₄₋ₙ(vinyl)ₙ, in the gas", "The ions of Ti(vinyl)₄₋ₙClₙ, in the gas", "The ions of Ti(vinyl)₄₋ₙ(NMe2)ₙ, in the gas", "The ions of Ti(vinyl)₄₋ₙ(OMe)ₙ, in the gas"], "method": {"structure": "The lowest form found of the neutral, a singlet, from starts that the learned potential OrbMol-v2 proposed. It was relaxed in ωB97X-D3(BJ), in PySCF.", "cross_section": "The binary-encounter-Bethe (BEB) model of Kim and Rudd (Phys. Rev. A 50, 3954), a formula with no fitted constant, on the binding and kinetic energies of Hartree–Fock orbitals from PySCF 2.15.1. Those are in def2-TZVP. The level with the largest share (44%) of the orbital that ωB97X-D3(BJ)'s ion lacks is moved to ωB97M-V's vertical ionisation energy, as is any that lies above that, and the others keep Hartree–Fock's energies, which are often too deep. The rates depend strongly on those levels, so they're rougher than the peak. It's the total over all the ions that a collision gives, but leaves out excitation followed by autoionisation. Orbitals of like energies are listed together. Atoms beyond Ne have that basis uncontracted, and SBKJC core potentials, after Huo and Kim (Chem. Phys. Lett. 319, 576). Ionisation from those cores is left out.", "on_G₀W₀'s_levels": "The same sum, on ωB97X-D3(BJ)'s orbitals in that basis, with their binding energies from PySCF's G₀W₀ (density-fitted, by analytic continuation), and with no level moved. Each estimates a band of the photoelectron spectrum, without spin–orbit coupling, though beyond about 20 eV a real band often breaks up into satellites. Levels that DFT puts deeper than 40 eV only keep DFT's energies, and are marked so. A level's make-up is Löwdin's, in the free atoms' orbitals.", "dipole_and_polarisability": "ωB97M-V without its VV10 term, in PySCF, with all electrons in x2c-TZVPPall and diffuse functions. The polarisability is the electronic part alone, from the dipole in small static fields."}, "checks_against_measurements": ["On 1 measured peak cross section of a transition metal's compound, BEB on Hartree–Fock's levels is off by 0.30 Å² (2.0%), but that is too few to judge. BEB on G₀W₀'s levels is off by 9.7%.", "The rates, and the cross sections away from the peak, aren't checked.", "On 23 measured first photoelectron bands of transition metals' compounds (mostly closed shells), G₀W₀ is off by a mean of 0.25 eV (2.6%) and at most 0.7 eV, which passes the limit of 5% that was set beforehand. Their deeper levels aren't checked.", "On 16 measured polarisabilities (of hydrides, halides, three metallocenes and OsO4), ωB97M-V is off by a mean of 0.31 Å³ (3.6%), which passes the limit of 6% that was set beforehand, as do its trends. It had no case like this one, so this counts as unchecked."], "doubts": ["Some of these results are doubtful; see the notes after them."], "vertical_ionisation_energy_eV": {"ωB97M-V": 9.32, "PBE0-D3(BJ)": 8.94, "r²SCAN-D4": 8.64, "B2GP-PLYP-D3(BJ)": 9.33, "CCSD(T)": 9.48}, "Hartree–Fock_orbitals_[binding_eV,kinetic_eV,electrons]": [[9.6, 27.0, 2, "moved to the ionisation energy"], [10.3, 27.6, 4], [10.6, 25.2, 2], [10.9, 41.3, 2], [11.1, 31.0, 2], [11.3, 42.5, 4], [15.0, 32.9, 6], [15.4, 32.4, 2], [16.5, 27.2, 2], [17.1, 26.9, 6], [20.7, 33.8, 6], [20.9, 33.5, 2], [27.7, 41.0, 6], [28.0, 39.8, 2], [51.6, 66.4, 6], [82.1, 37.6, 2], [305.4, 435.9, 16]], "BEB_cross_section_Å²": {"10 eV": 0.117, "12 eV": 1.43, "15 eV": 4.17, "20 eV": 9.05, "30 eV": 16.3, "50 eV": 22.0, "70 eV": 23.1, "100 eV": 22.4, "200 eV": 17.6, "500 eV": 10.3, "1000 eV": 6.25}, "its_peak": {"eV": 72, "Å²": 23.1}, "BEB_rate_coefficient_for_Maxwellian_electrons_m³_per_s": {"kT = 2 eV": {"value": 7.1e-16, "with_the_methods'_highest_and_lowest_ionisation_energies": [6.9e-16, 8.2e-16]}, "kT = 3 eV": {"value": 5.5e-15, "with_the_methods'_highest_and_lowest_ionisation_energies": [5.4e-15, 6e-15]}, "kT = 5 eV": {"value": 3.4e-14, "with_the_methods'_highest_and_lowest_ionisation_energies": [3.3e-14, 3.6e-14]}, "kT = 10 eV": {"value": 1.7e-13, "with_the_methods'_highest_and_lowest_ionisation_energies": [1.7e-13, 1.7e-13]}}, "on_G₀W₀'s_levels": {"G₀W₀_levels_[binding_eV,kinetic_eV,electrons,make-up]": [[9.5, 31.4, 2, "93% C 2p"], [9.6, 41.7, 2, "60% C 2p"], [9.8, 37.4, 2, "63% C 2p"], [9.9, 45.2, 4, "58% C 2p, 25% Ti 3d"], [10.3, 29.5, 6, "88% C 2p"], [13.6, 33.5, 4, "63% C 2p, 30% H 1s"], [13.9, 32.9, 4, "64% C 2p, 30% H 1s"], [15.1, 28.1, 2, "67% C 2p, 26% H 1s"], [15.6, 27.6, 6, "67% C 2p, 27% H 1s"], [18.4, 34.6, 6, "32% C 2s, 32% C 2p"], [18.6, 34.3, 2, "32% C 2p, 32% C 2s"], [23.7, 41.8, 6, "65% C 2s"], [24.0, 40.4, 2, "64% C 2s"], [44.1, 65.3, 6, "98% Ti 3p", "DFT's"], [69.5, 37.0, 2, "95% Ti 3s", "DFT's"], [279.4, 435.5, 16, "99% C 1s", "DFT's"]], "BEB_cross_section_Å²": {"10 eV": 0.173, "12 eV": 2.12, "15 eV": 5.32, "20 eV": 11.1, "30 eV": 19.2, "50 eV": 25.2, "70 eV": 26.2, "100 eV": 25.3, "200 eV": 19.8, "500 eV": 11.5, "1000 eV": 6.95}, "its_peak": {"eV": 70, "Å²": 26.2}, "BEB_rate_coefficient_for_Maxwellian_electrons_m³_per_s": {"kT = 2 eV": 9.7e-16, "kT = 3 eV": 7.1e-15, "kT = 5 eV": 4.2e-14, "kT = 10 eV": 2e-13}, "agreement": "Its first level, at 9.52 eV, is 2% above ωB97M-V's vertical ionisation energy. Its peak is 14% above that on Hartree–Fock's levels, and its rate at kT = 3 eV is 30% above theirs."}, "in_ωB97M-V": {"dipole_moment_D": 0.22, "mean_polarisability_Å³": 21.3}, "atoms_in_ωB97X-D3(BJ)_Å": "Ti 0.000 0.000 0.000; C 1.131 2.707 -0.769; C 0.132 1.830 -0.954; H 1.952 2.514 -0.068; H 1.186 3.663 -1.311; H -0.646 2.105 -1.685; C 1.035 -1.356 -2.138; C -0.120 -1.426 -1.455; H 1.809 -0.612 -1.883; H 1.294 -2.009 -2.984; H -0.872 -2.174 -1.736; C -2.731 0.159 0.242; C -1.716 0.020 1.110; H -2.552 0.239 -0.843; H -3.791 0.201 0.530; H -1.930 -0.060 2.184; C 1.534 0.633 2.149; C 1.651 -0.278 1.169; H 2.253 0.758 2.972; H 0.684 1.337 2.179; H 2.505 -0.967 1.164", "notes_on_the_results": {"doubts": ["In B2GP-PLYP-D3(BJ), Ti(vinyl)4⁺ at the neutral's structure slid away from the electronic state that it started in."]}, "run_times": ["ωB97X-D3(BJ) relaxations of a neutral species, with its vibrations, and its single points in four functionals and with spin–orbit coupling, and its ions at that structure, its Hartree–Fock orbitals and its dipole in small fields, in PySCF (21 atoms): 1,765 s on 8 vCPUs (AMD EPYC).", "ωB97X-D3(BJ) single points of a neutral and its cation, with the neutral's Hartree–Fock orbitals and G0W0 levels, in PySCF (21 atoms): 256 s on 8 vCPUs (Intel Xeon)."]}